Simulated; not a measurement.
{"formula": "NiO2", "space_group": "R-3m", "property": "shifts of the vibrations at Γ with pressure", "method": {"name": "harmonic modes at Γ, from force constants by displacements in r²SCAN+U+rVV10, in cells with 2% less and more volume, with the shape and atoms relaxed", "program": "Our DFT code, with our own scripts for the modes and their slopes", "known_error": "In our tests on 14 insulators without moments, half of 62 measured slopes, all under 10 cm⁻¹ per GPa, were met within 0.4, and nine in ten within 1.1."}, "notes": ["A Grüneisen parameter is −d ln ν/d ln V, and a slope is that times the frequency over the bulk modulus, both at zero pressure and 0 K.", "Polar modes are taken at their transverse frequencies.", "In our tests, two codes' Grüneisen parameters differed by up to 0.15 for lines above 170 cm⁻¹, and mostly by up to 0.4 for those from 90 to 150, and none under 90 was compared.", "The remaining notes are on the crystal's structure and ground state.", "In a compound of low-spin Fe, Co or Ni without moments, the gap in r²SCAN+U+rVV10 can be too wide as well as too narrow."], "values": {"highest_mode_slope_cm-1_per_GPa": 1.8, "highest_mode_gruneisen_parameter": 0.13, "least_gruneisen_parameter_of_modes_from_50_cm-1": 0.13, "modes": [{"frequency_cm-1": 544, "symmetry": "Eg", "allowed_in": "Raman", "gruneisen_parameter": 0.22, "slope_cm-1_per_GPa": 2.5, "kinetic_energy_and_motion": "O 100%"}, {"frequency_cm-1": 602, "symmetry": "Eu", "allowed_in": "infrared", "gruneisen_parameter": 0.21, "slope_cm-1_per_GPa": 2.7, "kinetic_energy_and_motion": "O 65%, Ni 35%; stretches Ni–O"}, {"frequency_cm-1": 605, "symmetry": "A1g", "allowed_in": "Raman", "gruneisen_parameter": 0.37, "slope_cm-1_per_GPa": 4.7, "kinetic_energy_and_motion": "O 100%"}, {"frequency_cm-1": 693, "symmetry": "A2u", "allowed_in": "infrared", "gruneisen_parameter": 0.13, "slope_cm-1_per_GPa": 1.8, "kinetic_energy_and_motion": "O 65%, Ni 35%"}], "bulk_modulus_GPa": 48, "percent_change_of_axes_for_1_percent_of_volume": {"a": 0.05, "c": 0.89}}, "structure": {"cell": {"a": 2.769, "c": 13.164}, "sites": [["Ni", "3a", 0, 0, 0], ["O", "6c", 0, 0, 0.2616]], "relaxed_in": "r²SCAN+U+rVV10 (U = 2.4 eV on Ni)", "starting_structure": "a calculated one from the Alexandria database"}, "ground_state": {"method": "r²SCAN+U+rVV10", "program": "our DFT code", "energy_above_hull_meV_per_atom": 156, "magnetic_order": "none"}, "repeats": [{"of": "the vibrations' shifts with pressure", "report": ["The three cells' force constants were calculated again, by displacements in VASP with r²SCAN+U+rVV10, which gives a Grüneisen parameter of 0.40 at 609 cm⁻¹ and 0.12 at 693 cm⁻¹. The strained cells and the bulk modulus are the first calculation's, and weren't repeated."]}], "notes_on_the_results": {"notes": ["A separate calculation of its harmonic spectrum, by frozen waves, found no imaginary mode at its own wavevectors."]}, "run_times": {"this_property": ["Our DFT code, r²SCAN+U+rVV10 relaxation in a fixed cell, 5 runs (3 atoms, 1,323 k-points): from 5 s (1 step) to 11 s (3 steps) on 4 vCPUs (AMD EPYC), summing to 37 s.", "Our DFT code, r²SCAN+U+rVV10 finite-difference Γ-point phonons with their ground state, 3 runs (3 atoms, 500 k-points): 24 to 25 s each on 4 vCPUs (Intel Xeon), summing to 74 s.", "Together these used 7.4 vCPU-minutes."]}}